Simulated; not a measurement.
{"formula": "Co7Pd", "space_group": "Fm-3m", "property": "magnetic moments under pressure", "method": {"name": "r²SCAN, from cells of slightly less and more volume with the shape and atoms relaxed, at 0 K", "program": "dft", "known_error": "In our tests of r²SCAN on three strongly magnetic metals, the net moment's fall with pressure was within 12% of the measured one in two of them, but three times too small in YFe₂, and in 29 crystals whose d ln m/d ln V was 1 or more, another meta-GGA found no magnetic order in half, and typically differed by a factor of two in the rest."}, "notes": ["The remaining notes are on the crystal's structure and ground state.", "r²SCAN puts the magnetic metals Cr, Fe and Co too low in energy beside many of their compounds, so one that has been made can seem unstable, most of all where that element is among its competing phases.", "r²SCAN can give a metal moments that are too large, or that the real one lacks, and can choose the wrong order."], "values": {"log_moment_slope_with_log_volume": 0.39, "hydrostatic_bulk_modulus_GPa": 202}, "structure": {"cell": {"a": 7.157}, "sites": [["Pd", "4a", 0, 0, 0], ["Co", "4b", 0.5, 0.5, 0.5], ["Co", "24d", 0, 0.25, 0.25]], "relaxed_in": "r²SCAN", "starting_structure": "a guess, made by putting other elements into a known structure and scaling its cell"}, "ground_state": {"method": "r²SCAN", "program": "dft", "energy_above_hull_meV_per_atom": 62, "magnetic_order": "ferromagnetic"}, "notes_on_the_results": {"notes": ["With 2% less and more volume (steps of 0.02 in ln V), and the shape and atoms relaxed, in the same magnetic order, the pressure changes by +4.24 and −3.86 GPa, which is a bulk modulus of 202 GPa.", "The integral of the spin density's size, which is 1.95 μB per atom, changes by −0.81% when squeezed and by +0.76% when stretched, so d ln m/d ln V is 0.39. The net moment changes by −0.104 and +0.095 μB per formula unit."]}, "run_times": {"this_property": ["r²SCAN relaxation in a fixed cell, 3 runs (8 atoms, 1,024 k-points, spin-polarised, 1 step): 8 to 9 s each on 16 vCPUs (AMD EPYC), summing to 25 s."]}}